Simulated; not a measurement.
{"film": "amorphous Ga–Zn oxide (Ga:Zn = 5:1)", "defect": "an oxygen vacancy", "method": "Plane-wave PAW DFT in VASP 6.6.1, with the potentials In_d, Ga_d_GW, Zn, O and H, at 450 eV, in a periodic amorphous cell of about 72 metal atoms, made self-consistent at the one k-point (¼, ¼, ¼). Each run begins with a rough one in PBEsol, which in a charged cell gives a BRMIX warning, as it starts from neutral atoms. Every run is a single point at a structure that r²SCAN relaxed in our DFT code, in a cell that a learned potential had quenched. A defect's structure is a minimum from a search about one site. It needn't be the lowest there, nor its charge the stable one. The cell has one defect for about 100 O, and a uniform background cancels any charge. Its O are matched to the perfect film's by the least movement, which also names any vacant site, and a distance from the defect is from the nearest of that site and its H. r²SCAN and LAK are meta-GGAs, and HSE06 is a screened hybrid. A shift is a core electron's binding energy, as XPS sees it, less its element's mean in the perfect cell. An initial-state shift has no hole, and is that of the depth of r²SCAN's 1s level, for the metals too. A shift with the hole comes from the cost in total energy of taking an electron from one atom's O 1s, In 3d, Ga 2p or Zn 2p shell and out of the cell, while the valence electrons relax, without spin, and the atoms and the other core electrons are held. That cost less the 1s level's depth is set against its mean over eight O, or two atoms of that metal, drawn at random from the perfect cell, and the difference is added to the initial-state shift. A defect's cell is aligned with the perfect one on the levels of the half of the atoms that lie furthest from the defect. The atoms described are any hydroxyl's O, the nearest metal to any H on metal and, where electrons are trapped, the nearby metal or pair of metals whose spheres gain most s electrons in r²SCAN. Beside an H, those must also match the metals that hold the electrons in our DFT code. If that leaves no O or no metal, the most changed one is added, which is that within 4 Å whose 1s level the defect moves most, up or down. In, Ga and Zn count as bonded to O within 2.65, 2.35 and 2.5 Å, and to H within 2.45, 2.2 and 2.25, and H to O within 1.3.", "film's_making": "The film is modelled by 8 cubic, periodic and stoichiometric cells of 174 atoms, with no surface and no hydrogen of their own. A learned potential cooled each from a melt, at 10 K/ps from 1,900 to 700 K, at no pressure. r²SCAN relaxed the cells to zero pressure, though a cube keeps a shear stress of about 1 GPa, and aged them: it put a vacancy (neutral, and +2) or a proton at each O, or a hydride beside each metal atom, relaxed, undid that and relaxed again, and kept any form that was over 0.04 eV lower with no O–O or metal–metal bond. A wider search can still find lower ones. A sputtered or ALD film isn't made so, and its structure may differ.", "known_errors": "An initial-state shift can have the wrong sign beside a defect: in our first 450 or so defects, r²SCAN's hole added 0.4 to 1.0 eV at a hydroxyl, and took 0.3 to 1.0 eV from a metal with trapped electrons, 0.2 ± 0.1 from a hydride's metal and 0.1 ± 0.2 from an O beside a vacancy. Beside a charged defect that was alone, with no free carriers, the shifts would be roughly 0.2 eV higher for each positive charge and lower for each negative one, which can be 100% of them, and that isn't added. The few drawn atoms leave the zero of the shifts with a hole unsure by about 0.04 eV, or 8% of a shift of 0.5 eV. In five defects' cells, a cutoff of 600 eV or four k-points moved r²SCAN's shifts by at most 0.01 eV, or 2% of their mean size. Between gases, such shifts were within about 5% of those of PySCF with all electrons, though each metal had only two or three gases. No larger cell was tried, and no second code has repeated a film.", "lab_check": "Against hydroxyls' measured O 1s shifts in eight crystalline hydroxides and oxyhydroxides, r²SCAN's were 14% (0.16 eV) off on average, mostly too small, which passes our bar of 25%. LAK's and HSE06's were 12% off. In amorphous InGaZnO₄, ZnGa₂O₄ and ZnAl₂O₄, seven separations of O 1s from a metal's line, less the same in that metal's own oxide, were 92% (0.23 eV) off in r²SCAN, which misses that bar, though the sources themselves scatter by 0.1 to 0.3 eV. The shifts of metal–metal bonds in GaSe and InSe had the right sign and were 33% too small, but are too few for a test. No shift at a vacancy or a hydride was checked.", "series": "XPS shifts: oxygen vacancies in amorphous Ga–Zn oxide (Ga:Zn = 5:1)", "cell": {"name": "cell 8, site 161", "atoms_with_no_defect": "Ga60 Zn12 O102", "side_Å": 12.8, "film's_density_g/cm³": 5.2}, "charge": "+2", "metals_about_the_vacant_site_in_the_perfect_film": "Ga2Zn", "atoms_within_4_Å_of_the_defect_or_described_below,_by_their_numbers_in_this_cell,_xyz_in_Å": "the vacant site: 0.00 0.00 0.00; Ga 38: 1.65 -1.35 0.27; O 165: 2.09 0.47 0.28; Ga 3: 1.13 1.82 1.23; O 127: 0.95 -1.93 -1.35; Zn 71: -2.28 -0.56 -1.10; O 99: -0.41 2.54 0.46; O 92: 0.79 -2.08 1.65; O 137: 0.43 0.79 2.69; Ga 12: -0.13 -1.01 2.75; O 108: -1.79 -2.29 -0.45; O 152: -1.36 0.25 -2.72; O 129: -1.81 -1.39 2.16; Ga 13: 0.22 1.13 -3.07; O 100: 1.81 0.21 -2.91; Ga 32: -0.47 -3.13 -1.40; O 148: -3.60 0.74 -0.77; O 172: 2.05 3.18 -0.11; O 171: 0.22 2.92 -2.42; Ga 2: 0.47 3.74 -0.81; Ga 54: 3.82 0.57 -0.52; Ga 45: 2.43 -1.75 -2.53; O 151: 3.18 -2.29 0.39", "about_this_form": ["The film doesn't go back once this defect is undone, so its changes include a lasting rearrangement."], "atoms": [{"line": "O 1s of atom 165", "is": "the most changed O within 4 Å", "neighbours_(and_how_many_O_each_metal_has)": "Ga at 1.88 Å (4 O), Ga at 1.90 Å (5 O), Ga at 1.91 Å (4 O)", "from_the_defect_Å": 2.16, "in_the_perfect_film": "Ga at 1.84 Å (4 O), Ga at 1.90 Å (5 O), Ga at 2.05 Å (5 O)", "moved_from_there_Å": 1.37, "initial-state_shift_in_r²SCAN_eV": 0.88, "of_which_the_change_from_the_perfect_film_eV": 0.98, "shift_with_the_hole_eV": {"r²SCAN": 0.88, "LAK": 0.91, "HSE06": 0.91}}, {"line": "Zn 2p of atom 71", "is": "the most changed metal within 4 Å", "neighbours": "O at 1.88, 1.91 and 2.03 Å; nearest metal Ga at 3.14 Å", "from_the_defect_Å": 2.59, "in_the_perfect_film": "O at 2.00, 2.00, 2.03 and 2.03 Å; nearest metal Ga at 3.12 Å", "moved_from_there_Å": 0.56, "initial-state_shift_in_r²SCAN_eV": 0.81, "of_which_the_change_from_the_perfect_film_eV": 0.54, "shift_with_the_hole_eV": {"r²SCAN": 0.79, "LAK": 0.78, "HSE06": 0.83}}], "other_atoms_within_4_Å": {"columns": "the atom (and its neighbours), its distance from the defect in Å, its initial-state shift in r²SCAN, and the change in that from the perfect film, in eV", "rows": ["Ga 38 (4 O) 2.15 -0.13 0.20", "Ga 3 (5 O, was 4 O) 2.47 0.64 0.49", "O 127 (Ga3) 2.54 0.47 0.07", "O 99 (Ga3) 2.61 0.11 -0.33", "O 92 (Ga2Zn) 2.78 -0.28 -0.01", "O 137 (Ga3) 2.84 0.70 -0.19", "Ga 12 (4 O) 2.93 -0.13 -0.20", "O 108 (Ga2Zn) 2.94 0.14 0.28", "O 152 (Ga2Zn) 3.06 0.35 0.24", "O 129 (Ga3) 3.14 -0.39 -0.07", "Ga 13 (4 O) 3.28 0.33 0.08", "O 100 (Ga3) 3.43 0.15 -0.06", "Ga 32 (4 O) 3.46 0.15 0.29", "O 148 (GaZn2, was Ga2Zn) 3.75 -0.24 -0.30", "O 172 (Ga3) 3.78 0.05 0.26", "O 171 (Ga3) 3.80 0.43 -0.16", "Ga 2 (4 O) 3.85 0.21 0.04", "Ga 54 (4 O, was 5 O) 3.89 0.68 0.51", "Ga 45 (5 O) 3.92 0.07 -0.09", "O 151 (Ga3Zn, was Ga3) 3.94 -0.95 -0.32"]}, "initial-state_shifts_in_r²SCAN_of_the_cell's_101_O": {"mean_change_from_the_perfect_film_of_the_13_within_4_Å_eV": 0.03, "greatest_eV": {"here": 1.03, "at_the_same_sites_in_the_perfect_film": 0.9}, "number_over_+0.8_eV": {"here": 3, "at_the_same_sites_in_the_perfect_film": 2}}, "rough_addition_to_the_shifts_beside_the_defect_if_it_were_alone,_with_no_background_or_free_carriers,_as_a_point_charge_in_the_film's_calculated_static_permittivity_eV": 0.47, "mean_seconds_for_one_hole_on_16_vCPUs,_with_the_last_two_starting_from_r²SCAN's_orbitals": {"the start in PBEsol": 358, "r²SCAN": 421, "LAK": 454, "HSE06": 3714}, "run_times": ["r²SCAN ground state, with core levels and field gradients, in VASP, 2 runs (173 to 174 atoms): 789 to 838 s each on 16 vCPUs (AMD EPYC, Intel Xeon).", "single points with a core hole in r²SCAN, then LAK, then HSE06, in VASP, 2 runs (173 atoms): 3,958 to 5,938 s each on 16 vCPUs (AMD EPYC, Intel Xeon).", "LAK ground state, with core levels and field gradients, in VASP (173 atoms): 624 s on 16 vCPUs (AMD EPYC).", "HSE06 ground state, with core levels and field gradients, in VASP (173 atoms): 2,715 s on 16 vCPUs (Intel Xeon)."]}